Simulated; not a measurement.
{"formula": "Na2Ca3Al2F14", "space_group": "I2_13", "property": "band gap under pressure", "method": {"name": "r²SCAN, from cells of slightly less and more volume with the shape and atoms relaxed, at 0 K", "program": "dft", "known_error": "In our tests of r²SCAN on nine mostly stiff crystals without moments, the gap's dE/d ln V was on average 1.0 eV from the measured one and its dE/dP 7 meV per GPa, though a soft crystal's error per GPa can be many times that."}, "notes": ["The remaining notes are on the crystal's structure and ground state.", "The gap of a halide in r²SCAN is typically 25 to 35% too narrow, by our tests."], "values": {"gap_slope_with_pressure_meV_per_GPa": 88.9, "gap_slope_with_log_volume_eV": -5.55, "least_direct_gap_slope_with_log_volume_eV": -5.39, "hydrostatic_bulk_modulus_GPa": 62.5}, "structure": {"cell": {"a": 10.201}, "sites": [["Na", "8a", 0.0844, 0.0844, 0.0844], ["Ca", "12b", 0.4663, 0, 0.25], ["Al", "8a", 0.2472, 0.2472, 0.2472], ["F", "8a", 0.4605, 0.4605, 0.4605], ["F", "24c", 0.1194, 0.136, 0.3058], ["F", "24c", 0.1364, 0.3631, 0.8142]], "relaxed_in": "r²SCAN", "starting_structure": "a measured one from the Crystallography Open Database"}, "ground_state": {"method": "r²SCAN", "program": "dft", "energy_above_hull_meV_per_atom": 0, "band_gap_eV": 8.23, "magnetic_order": "none"}, "notes_on_the_results": {"notes": ["With 2% less and more volume (steps of 0.02 in ln V), and the shape and atoms relaxed, the pressure changes by +1.30 and −1.19 GPa, which is a bulk modulus of 62.5 GPa.", "The r²SCAN gap changes by +112 meV when squeezed and by −110 meV when stretched, so dE/d ln V is −5.55 eV and dE/dP is 88.9 meV per GPa.", "The least direct gap changes by +108 meV when squeezed and by −107 meV when stretched, so its dE/d ln V is −5.39 eV and its dE/dP is 86.2 meV per GPa."]}, "run_times": {"this_property": ["r²SCAN relaxation in a fixed cell, 3 runs (42 atoms, 5×5×5 k-mesh): from 30 s (3 steps) to 50 s (6 steps) on 16 vCPUs (AMD EPYC), summing to 2.1 min.", "r²SCAN single point with band energies, 3 runs (42 atoms, 3×3×3 k-mesh, bands at 8 k-points): 10 to 12 s each on 16 vCPUs (AMD EPYC), summing to 33 s.", "Together these used 43 vCPU-minutes."]}}